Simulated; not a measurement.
{"title": "Selective deposition: a molecule's loss from a full layer of AcOH [acetic acid] on amorphous Ta₂O₅ with 4.7 OH per nm², by H₂ [hydrogen]", "notation": "A star marks what is bound to the surface. Where an atom or a bond is called the face's, it may be the layer's.", "scope": "Only a few sorts of loss were searched, and “the by-product” is whatever leaves the layer. No other isomer of what leaves was searched.", "series": [{"series": "Selective deposition: a molecule's loss from a layer of AcOH [acetic acid] on each surface, by H₂ [hydrogen]", "what_changes": "the surface"}, {"series": "Selective deposition: a molecule's loss from a layer of each inhibitor on amorphous Ta₂O₅ with 4.7 OH per nm², by H₂ [hydrogen]", "what_changes": "the inhibitor"}, {"series": "Selective deposition: a molecule's loss from a layer of AcOH [acetic acid] on amorphous Ta₂O₅ with 4.7 OH per nm², by each co-reactant", "what_changes": "the co-reactant"}], "method": {"slab": "The slab was cut from a glass that the learned potential PET-MAD-S 1.6 quenched from the melt, and that r²SCAN+rVV10 relaxed to zero stress. Its lower part is held, and carries three split water molecules. That potential placed the water, and annealed the slab, and r²SCAN+rVV10 then chose among several forms. It carries a layer of C₂H₃O₂ from AcOH, held by O–Ta bonds, in place of some of the face's OH (AcOH + OH* → C₂H₃O₂* + H₂O), with 5 in the cell, or 3.9 per nm². Learned potentials proposed that packing, and it's full by our own criterion. For each sort of loss up to three molecules were tried, from the half that the potential finds better held (or the nearest pairs, for a disulfide), and the easiest is given. A weaker one may go sooner, and the last ones later. For this record DFT relaxed all but the 49 held atoms of the slab's 127 (Ta₂₄C₁₀H₂₂O₇₁), in a periodic cell of 11.13 by 11.42 Å at 92° (1.27 nm²) that is 30 Å high.", "dft": "Plane-wave PAW DFT, with a cutoff of 540 eV (around which the plane waves fade out), the Γ point alone, Gaussian smearing of 0.01 eV and a dipole correction. Each gas is one molecule in a box, at the same cutoff. Structures were converged on r²SCAN+rVV10's own forces, to 0.03 eV/Å unless a doubt says otherwise, by our optimiser, in which a learned potential only chooses the next point. Each energy is then a single point with a search for lower electronic states, magnetic ones included. The values in HSE06-D3(BJ), optB88-vdW, rev-vdW-DF2 and ωB97M-V are such single points on r²SCAN+rVV10's structures, and not those methods' own minima or saddles.", "search_for_poses": "The bound state is the lowest unreacted one that the searches for reactions met, so only places near the reacting sites were tried.", "search_for_reactions": "The sorts of reaction were chosen by rule, from the molecule's groups and the face's sites. Each was searched with the potential PET-MAD (PET-MAD-S 1.6, learned from r²SCAN without spin), with D3(BJ) added, from many docked starts at a few sites of each kind, by climbing from half-made bonds and by driving them. DFT followed the likeliest paths of the likeliest sorts, going by their tops and by how firmly their products are held. A product is its own path's, and a lower one may lie at another site. A saddle has a negative curvature in DFT, and was followed down on both sides. No barrier was searched for between the gas, the bound state and a path's own start. A lower path, or another reaction altogether, may exist.", "warnings": "The optimiser's points go through the program's interface for dynamics, which can warn of a trajectory's energy whenever the search jumps to an unrelated structure. A real change of electronic state at a given structure shows against its single point, and is then listed as a doubt.", "states": "All of these are r²SCAN+rVV10's, unless a key names another method. An atom's number is its place in the cell, and a bonded neighbour is any atom within about 1.3 times the sum of the covalent radii, which at a saddle can be a mere contact. Energies count from the surface before the step, with any arriving gas far away. An imaginary wavenumber is from DFT's curvature along a direction that the optimiser's model gave, so its size is a lower limit. A slab's gap and edges are those of the whole thin slab at its k-points, surface states and underside included, so they aren't the material's own. Where a molecule has no bound empty level, its LUMO is a state of its box. The dipole is the whole cell's, and is positive where its positive end is on top. Lists of vibrations hold the other atoms still, and so can give a smaller imaginary one. Positions are those of the molecule and the atoms that hold it, with the vacuum along +z."}, "known_errors": ["This method's transition states missed our check against measurements: r²SCAN+rVV10 put 18 of 19, mostly of small molecules on silicon and metals, lower against the gas than experiments do, and was off by 0.38 eV on average (76% of their mean size, or 3.7 decades in a rate at 250 °C), and rev-vdW-DF2 by 0.30 eV (59%). A second check judged r²SCAN+rVV10's mean errors by pass marks that we fixed beforehand. Its measurements are mostly of small molecules, and its desorptions mostly of weakly bound ones, near 200 K. The 55 free-energy barriers to desorption from metals were 22% off, mostly too high, which passes, but is no better than guessing one value for all (rev-vdW-DF2 was 30% off, mostly too low, and misses). Without Au and Ag r²SCAN+rVV10's error is 32%, which would miss. The 31 on bare oxides and graphite were 18% off, which passes (rev-vdW-DF2 was 29% off, and misses). The 20 prefactors of desorption were 1.5 decades off, mostly too high, which only just passes, but is no better than guessing one value for all. The 16 free-energy barriers to a first reaction on metals were 26% off, mostly too low, which misses (rev-vdW-DF2 was 26% off, mostly too low, and misses). The 14 free-energy barriers to a layer's decomposition on metals were 51% off, mostly too high, which misses, and is no better than guessing one value for all (rev-vdW-DF2 was 50% off, and misses). The worst was four times too high, in a perfect layer that left its fragments no free site, and 3 more layers gave no value. The 10 chances that a precursor reacts at a collision were 4.2 decades off, too high in 8, which misses, and is no better than guessing one value for all (rev-vdW-DF2 was 4.0 decades off, too high in 8, and misses). About half of those references are our estimates from the dose that saturates a face, whereas the calculation is for its best site. The 12 chances that H₂ or CH₄ reacts at a collision with a metal were 1.6 decades off, too high in 12, which passes (rev-vdW-DF2 was 1.0 decades off, too high in 10, and passes). The 43 full layers' densities were 27% off, which misses. On metals the outcome was right for 42 of 43 molecules that react on heating, and 18 of 27 that leave whole, which misses. Another 5 of its slowest cases hadn't ended. No rate was checked for a precursor of Mo, Ru or Hf, on a native oxide, or for any precursor on a layer.", "Outside the rates, energies are electronic ones, extrapolated to no smearing, with no zero-point, thermal or entropy terms and no spin–orbit coupling. They hold for this slab and coverage, and the slab's size wasn't varied for this case.", "The layer is one small, perfect patch, and its neighbours' rearranging adds noise to every energy. A molecule beside a gap, a step or an earlier loss may go much sooner. One that has made further bonds to the face or to its neighbours, which this layer leaves out, may go much later.", "These are calculated steps on ideal slabs, and no forecast of whether or where a film grows, even where the methods agree. A rule that we built on such steps called 22 of 50 published cases of selective deposition rightly (44%), where always saying “no selectivity” gets 25.", "The Ta₂O₅ slab isn't in its lowest form. The values here count from the slab as it was prepared, unless they say otherwise."], "doubts": ["This is one patch of 1.3 nm² of one glass, whose sites differ from each other and from other patches'.", "Some of these results are doubtful; see the notes after them."], "binding": {"value": {"quantity": "adsorption energy, which is negative where it binds. With its sign turned it's the barrier to desorption, if none lies in the way of adsorption", "eV": {"r²SCAN+rVV10": -0.09, "HSE06-D3(BJ)": -0.24, "optB88-vdW": -0.17, "rev-vdW-DF2": -0.12, "ωB97M-V": -0.12}, "agreement": "The slab's 5 methods with dispersion agree on the sign, and span 0.15 eV, about a value near zero."}, "held_by": "no bond or hydrogen bond, going by distances", "shortest_distances_Å": {"its H to the face's O": 2.86}, "states": {"the surface alone": {"bonded_neighbours_Å": {"O52": "Ta62 1.85, Ta38 1.92", "O103": "C101 1.27, Ta77 2.19"}, "bader_charges_e": {"O52": -1.16, "O103": -1.22}, "gap_eV": {"r²SCAN+rVV10": 3.76, "HSE06-D3(BJ)": 4.86}, "band_edges_from_the_vacuum_eV": {"r²SCAN+rVV10": {"highest_filled": -6.49, "lowest_empty": -2.73}, "HSE06-D3(BJ)": {"highest_filled": -7.25, "lowest_empty": -2.39}}, "dipole_e_Å": 0.54}, "the free molecule": {"bonded_neighbours_Å": {"H128": "H129 0.74", "H129": "H128 0.74"}, "bader_charges_e": {"H128": 0.0, "H129": 0.0}, "homo_lumo_gap_eV": {"r²SCAN+rVV10": 10.91, "HSE06-D3(BJ)": 11.49}}, "the bound molecule": {"bonded_neighbours_Å": {"O52": "Ta62 1.85, Ta38 1.91", "O103": "C101 1.34, Ta77 1.97", "H128": "H129 0.75", "H129": "H128 0.75"}, "bader_charges_e": {"O52": -1.15, "O103": -1.24, "H128": -0.01, "H129": 0.01, "sum over the atoms from the gas": 0.0}, "gap_eV": {"r²SCAN+rVV10": 3.08, "HSE06-D3(BJ)": 4.29}, "dipole_e_Å": 0.15}}, "vibrations": {"method": "r²SCAN+rVV10, harmonic, with imaginary wavenumbers written as negative", "moving_atoms": "H2", "zero_point_energy_less_the_reactants_eV": 0.06, "wavenumbers_per_cm": [4349, 333, 314, 174, 164, 128]}, "positions_Å": "Ta38 11.41 0.03 12.21; O52 10.37 -0.35 13.77; Ta62 9.07 -1.66 13.97; Ta77 6.58 0.02 16.20; C101 8.08 -1.69 18.31; O103 7.63 -0.56 17.76; H128 10.60 0.79 16.38; H129 10.24 0.42 16.92"}, "reactions": [{"sort": "the group's replacement by the co-reactant", "equation": "C₂H₃O₂* + H₂ → AcOH + H*", "reacting_bonds": {"where_the_path's_search_began": "at a Ta atom bonded to one C and seven O, for the first molecule that was tried", "bonds_to_form": ["H129–O103", "H128–Ta77"], "bonds_to_break": ["H128–H129"], "bonds_free_to_break_or_stay": ["C101–Ta77", "O102–Ta77", "O103–Ta77"]}, "outcome": "One saddle was found on the path.", "doubts": ["Some of these results are doubtful; see the notes after them."], "values": [{"quantity": "barrier, from the bound molecule to the highest saddle", "eV": {"r²SCAN+rVV10": 1.22, "HSE06-D3(BJ)": 1.3, "optB88-vdW": 1.32, "rev-vdW-DF2": 1.25, "ωB97M-V": 1.41}, "agreement": "The slab's 5 methods with dispersion span 0.19 eV, or 16% of r²SCAN+rVV10's value."}, {"quantity": "energy of the highest saddle, from the reactants apart", "eV": {"r²SCAN+rVV10": 1.13, "HSE06-D3(BJ)": 1.06, "optB88-vdW": 1.14, "rev-vdW-DF2": 1.13, "ωB97M-V": 1.28}, "agreement": "The slab's 5 methods with dispersion agree on the sign, and span 0.22 eV, or 19% of r²SCAN+rVV10's value."}, {"quantity": "reaction energy with all the products on the surface, from the reactants apart", "eV": {"r²SCAN+rVV10": 1.01, "HSE06-D3(BJ)": 0.87, "optB88-vdW": 1.05, "rev-vdW-DF2": 1.04, "ωB97M-V": 1.0}, "agreement": "The slab's 5 methods with dispersion agree on the sign, and span 0.18 eV, or 18% of r²SCAN+rVV10's value."}, {"quantity": "reaction energy with the by-product in the gas, from the reactants apart", "eV": {"r²SCAN+rVV10": 1.75, "HSE06-D3(BJ)": 1.48, "optB88-vdW": 1.84, "rev-vdW-DF2": 1.68, "ωB97M-V": 1.64}, "agreement": "The slab's 5 methods with dispersion agree on the sign, and span 0.36 eV, or 21% of r²SCAN+rVV10's value."}, {"quantity": "desorption energy of the by-product, which includes the surface's relaxation afterwards, with no barrier searched for", "eV": {"r²SCAN+rVV10": 0.74, "HSE06-D3(BJ)": 0.61, "optB88-vdW": 0.79, "rev-vdW-DF2": 0.64, "ωB97M-V": 0.64}, "agreement": "The slab's 5 methods with dispersion agree on the sign, and span 0.18 eV, or 24% of r²SCAN+rVV10's value."}], "states": [{"state": "the path's start", "is": "a minimum", "energy_eV": 0.04, "lengths_Å": {"H129–O103": 2.88, "H128–Ta77": 4.28, "H128–H129": 0.74, "C101–Ta77": 3.08, "O102–Ta77": 1.95, "O103–Ta77": 3.8}}, {"state": "the saddle", "is": "a saddle", "energy_eV": 1.13, "lengths_Å": {"H129–O103": 1.35, "H128–Ta77": 1.97, "H128–H129": 0.89, "C101–Ta77": 3.07, "O102–Ta77": 2.21, "O103–Ta77": 3.3}, "angles_deg": {"H128–H129–O103": 170, "Ta77–O103–H129": 38, "H129–H128–Ta77": 106, "C101–Ta77–H128": 59, "O102–Ta77–H128": 72, "O103–Ta77–H128": 41}, "imaginary_wavenumber_per_cm": 432, "bonded_neighbours_Å": {"Ta77": "O69 1.88, O82 1.90, O67 2.01, O68 2.08, O123 2.15, O102 2.21, H128 1.97", "C101": "O103 1.26, O102 1.28, C100 1.50", "O102": "C101 1.28, Ta77 2.21", "O103": "C101 1.26", "H128": "H129 0.89, Ta77 1.97", "H129": "H128 0.89"}, "bader_charges_e": {"Ta77": 3.02, "C101": 1.67, "O102": -1.26, "O103": -1.18, "H128": -0.34, "H129": 0.37}, "gap_eV": {"r²SCAN+rVV10": 3.49, "HSE06-D3(BJ)": 4.51}, "dipole_e_Å": 0.31, "other_bonds_since_the_reactants": "H92–O109 parted"}, {"state": "the path's end", "is": "a minimum", "energy_eV": 1.01, "lengths_Å": {"H129–O103": 1.03, "H128–Ta77": 1.82, "H128–H129": 1.33, "C101–Ta77": 3.16, "O102–Ta77": 2.34, "O103–Ta77": 3.38}, "bonded_neighbours_Å": {"Ta77": "H128 1.82, O69 1.89, O82 1.90, O67 2.02, O68 2.09, O123 2.20, O102 2.34", "C101": "O102 1.24, O103 1.31, C100 1.49", "O102": "C101 1.24, Ta77 2.34", "O103": "H129 1.03, C101 1.31", "H128": "Ta77 1.82", "H129": "O103 1.03"}, "bader_charges_e": {"Ta77": 2.95, "C101": 1.65, "O102": -1.26, "O103": -1.18, "H128": -0.45, "H129": 0.57}, "gap_eV": {"r²SCAN+rVV10": 3.52, "HSE06-D3(BJ)": 4.5}, "dipole_e_Å": 0.48, "other_bonds_since_the_reactants": "H92–O95 formed, and H92–O109 parted"}, {"state": "the surface after the step", "is": "a minimum", "lengths_Å": {"H128–Ta77": 1.8}, "bonded_neighbours_Å": {"Ta77": "H128 1.80, O82 1.89, O67 1.91, O69 1.91, O68 2.09, O123 2.18", "H128": "Ta77 1.80"}, "bader_charges_e": {"Ta77": 2.93, "H128": -0.47}, "gap_eV": {"r²SCAN+rVV10": 3.1, "HSE06-D3(BJ)": 4.04}, "band_edges_from_the_vacuum_eV": {"r²SCAN+rVV10": {"highest_filled": -6.31, "lowest_empty": -3.21}, "HSE06-D3(BJ)": {"highest_filled": -6.91, "lowest_empty": -2.87}}, "dipole_e_Å": 0.13}, {"state": "the leaving gas", "is": "a molecule of C₂H₄O₂", "lengths_Å": {"H129–O103": 0.97}, "bonded_neighbours_Å": {"C101": "O102 1.20, O103 1.36, C100 1.50", "O102": "C101 1.20", "O103": "H129 0.97, C101 1.36", "H129": "O103 0.97"}, "bader_charges_e": {"C101": 1.64, "O102": -1.23, "O103": -1.15, "H129": 0.59}, "homo_lumo_gap_eV": {"r²SCAN+rVV10": 6.05, "HSE06-D3(BJ)": 7.23}}], "vibrations_at_its_top": {"method": "r²SCAN+rVV10, harmonic, with imaginary wavenumbers written as negative", "moving_atoms": "C2H6O5", "zero_point_energy_less_the_reactants_eV": 0.16, "wavenumbers_per_cm": [3180, 3110, 3036, 2356, 1695, 1568, 1561, 1496, 1467, 1465, 1410, 1364, 1256, 1201, 1065, 1044, 1025, 1011, 1008, 967, 946, 750, 678, 622, 548, 503, 481, 443, 280, 266, 250, 237, 231, 175, 136, 89, 61, 36, -418]}, "positions_Å": {"the saddle": "O67 7.59 -0.33 14.77; O68 7.41 1.89 16.47; O69 5.30 0.78 15.01; Ta77 6.42 0.07 16.35; O82 5.73 -1.70 16.28; C100 9.02 -2.90 18.29; C101 8.17 -1.67 18.17; O102 8.20 -1.00 17.08; O103 7.43 -1.37 19.14; H104 9.71 -2.99 17.46; H105 8.34 -3.75 18.27; H106 9.54 -2.90 19.25; O123 4.65 0.51 17.51; H128 6.69 0.55 18.24; H129 6.91 -0.22 18.66", "the surface after the step": "O67 7.92 -0.62 15.02; O68 7.44 1.83 16.38; O69 5.36 0.79 14.91; Ta77 6.52 -0.04 16.18; O82 5.80 -1.79 16.21; O123 4.85 0.49 17.46; H128 7.19 -0.14 17.84"}, "notes_on_the_results": {"doubts": ["By the path's end, H92–O95 formed too. The energies include that."]}}], "rates": {"about": "Rates are by transition-state theory, from each named method's energies on r²SCAN+rVV10's structures, with a value for each temperature. The spread is the range of the methods' logarithms. rev-vdW-DF2 and optB88-vdW are close kin, so their agreement shows little. Gases are ideal, with their translation, rigid rotation, symmetry number and spin. Calculated vibrations are r²SCAN+rVV10's harmonic ones, of the whole molecule and of the surface's light atoms that it engages. A small imaginary one counts as real, and any under 50 cm⁻¹ is raised to that. Every site is taken to cover 0.2 nm², to match the calculated one, to ignore its neighbours and to trap each molecule that strikes it while it's empty. Desorption follows from that by detailed balance. “At once” marks a constant over kT/h, about 10¹³ s⁻¹, where this theory fails and no spread is given. A reaction's rate is how fast an unreacted site is converted for good, if that were its only reaction. A layer's group that leaves as a molecule counts as lost only once it's in the gas. The rate includes the wait for a molecule, so it can't exceed the collisions, and methods that all reach that limit may still differ on the barrier. Tunnelling, other conformers and a weakly bound molecule's free gliding are left out, so the spread isn't the whole error. These are single steps on an ideal face, and not rates of growth.", "celsius": [150, 250, 350, 450], "gas_pressure_Pa": 10, "log10_collisions_with_a_site_per_second": [5.3, 5.2, 5.2, 5.1], "the_whole_molecule": {"vibrations": "calculated", "entropy_of_adsorption_J_per_mol_K_at_250_C_and_1_bar": -81, "desorption": {"log10_rate_constant_per_second": {"r²SCAN+rVV10": ["at once", "at once", "at once", 13.2], "rev-vdW-DF2": [12.9, 13.0, 13.0, 13.0], "optB88-vdW": [12.2, 12.4, 12.6, 12.6], "HSE06-D3(BJ)": [11.4, 11.8, 12.0, 12.1], "ωB97M-V": [12.9, 12.9, 13.0, 13.0], "spread": [null, null, null, 1.1]}}, "log10_share_of_sites_taken_if_it_did_not_react": {"r²SCAN+rVV10": [-7.9, -8.0, -8.0, -8.0], "rev-vdW-DF2": [-7.6, -7.8, -7.8, -7.9], "optB88-vdW": [-7.0, -7.2, -7.4, -7.5], "HSE06-D3(BJ)": [-6.2, -6.6, -6.8, -7.0], "ωB97M-V": [-7.6, -7.7, -7.8, -7.8], "spread": [1.7, 1.4, 1.2, 1.0]}}, "reactions": [{"equation": "C₂H₃O₂* + H₂ → AcOH + H*", "vibrations": "calculated", "over_its_transition_state_from_the_bound_molecule": {"log10_prefactor_per_second_at_250_C": 10.3, "arrhenius_activation_energy_eV_at_250_C": {"r²SCAN+rVV10": 1.23, "rev-vdW-DF2": 1.26, "optB88-vdW": 1.32, "HSE06-D3(BJ)": 1.31, "ωB97M-V": 1.41}, "log10_rate_constant_per_second": {"r²SCAN+rVV10": [-4.3, -1.5, 0.4, 1.8], "rev-vdW-DF2": [-4.6, -1.8, 0.2, 1.6], "optB88-vdW": [-5.4, -2.4, -0.4, 1.1], "HSE06-D3(BJ)": [-5.2, -2.2, -0.2, 1.2], "ωB97M-V": [-6.5, -3.3, -1.1, 0.5], "spread": [2.2, 1.8, 1.5, 1.3]}}, "log10_reverse_rate_constant_per_second": {"r²SCAN+rVV10": [12.4, 12.5, 12.6, 12.7], "rev-vdW-DF2": [12.7, 12.8, 12.8, 12.9], "optB88-vdW": [12.7, 12.8, 12.8, 12.9], "HSE06-D3(BJ)": [11.6, 11.9, 12.1, 12.2], "ωB97M-V": [10.5, 11.0, 11.3, 11.6], "spread": [2.2, 1.8, 1.5, 1.3]}, "desorption_of_its_by_product": {"log10_prefactor_per_second_at_250_C": 17.8, "arrhenius_activation_energy_eV_at_250_C": {"r²SCAN+rVV10": 0.64, "rev-vdW-DF2": 0.55, "optB88-vdW": 0.7, "HSE06-D3(BJ)": 0.52, "ωB97M-V": 0.54}, "log10_rate_constant_per_second": {"r²SCAN+rVV10": [10.1, 11.6, 12.6, "at once"], "rev-vdW-DF2": [11.3, 12.5, "at once", "at once"], "optB88-vdW": [9.5, 11.1, 12.2, 12.9], "HSE06-D3(BJ)": [11.6, 12.8, "at once", "at once"], "ωB97M-V": [11.3, 12.6, "at once", "at once"], "spread": [2.1, 1.7, null, null]}}, "log10_chance_that_a_colliding_molecule_reacts_before_it_leaves": {"r²SCAN+rVV10": [-19.8, -15.7, -13.1, -11.5], "rev-vdW-DF2": [-19.0, -15.2, -12.9, -11.5], "optB88-vdW": [-20.9, -16.6, -13.7, -11.8], "HSE06-D3(BJ)": [-16.9, -14.1, -12.2, -10.9], "ωB97M-V": [-19.4, -16.2, -14.1, -12.5], "spread": [4.0, 2.5, 1.9, 1.6]}, "log10_rate_per_site_per_second": {"r²SCAN+rVV10": [-14.5, -10.4, -7.9, -6.4], "rev-vdW-DF2": [-13.7, -10.0, -7.8, -6.3], "optB88-vdW": [-15.7, -11.3, -8.5, -6.7], "HSE06-D3(BJ)": [-11.7, -8.8, -7.1, -5.8], "ωB97M-V": [-14.1, -11.0, -8.9, -7.4], "spread": [4.0, 2.5, 1.8, 1.6]}}]}, "notes_on_the_results": {"doubts": ["The layer is crowded, in that its weakest molecule gains up to 0.5 eV less than a lone one in r²SCAN+rVV10. Any one molecule's loss can relieve that, so a fast loss may only thin the layer.", "The face has rearranged under the bound molecule, in that 1 of its Ta–O bonds parted. The binding includes that, and no barrier to it was searched for."]}, "run_times": ["r²SCAN+rVV10 relaxation, with the learned potential PET-MAD choosing the steps, 5 runs (121 to 129 atoms): 70 to 310 s each on 16 vCPUs (AMD EPYC, Intel Xeon).", "r²SCAN+rVV10 single point, with a search for lower electronic states, 8 runs (121 to 129 atoms): 110 to 185 s each on 16 vCPUs (AMD EPYC, Intel Xeon).", "r²SCAN+rVV10 relaxation of a molecule in the DFT code, with the learned potential PET-MAD choosing the steps, 2 runs (2 to 8 atoms): 13 to 16 s each on 8 vCPUs (AMD EPYC).", "r²SCAN+rVV10 single point of a molecule in the DFT code, with a search for lower electronic states, 2 runs (2 to 8 atoms): 18 to 19 s each on 8 vCPUs (AMD EPYC).", "search for the step's paths with the learned potential PET-MAD and D3(BJ) (129 atoms): 2,922 s on 32 vCPUs (Intel Xeon).", "r²SCAN+rVV10 search for saddles and their ends in the DFT code, with the learned potential PET-MAD choosing the steps (129 atoms): 568 s on 16 vCPUs (AMD EPYC).", "anneals by molecular dynamics, and relaxations with a learned potential, and not DFT (121 atoms): 32 s on one shared H100.", "rev-vdW-DF2 single point of a molecule in the DFT code, with a search for lower electronic states, 2 runs (2 to 8 atoms): 10 to 57 s each on 8 vCPUs (AMD EPYC, Intel Xeon).", "optB88-vdW single point of a molecule in the DFT code, with a search for lower electronic states, 2 runs (2 to 8 atoms): 10 to 60 s each on 8 vCPUs (AMD EPYC, Intel Xeon).", "HSE06-D3(BJ) single point of a molecule in the DFT code, with a search for lower electronic states, 2 runs (2 to 8 atoms): 9 to 70 s each on 8 vCPUs (AMD EPYC, Intel Xeon).", "ωB97M-V single point of a molecule in the DFT code, with a search for lower electronic states, 2 runs (2 to 8 atoms): 25 to 126 s each on 8 vCPUs (AMD EPYC, Intel Xeon).", "rev-vdW-DF2 single point, with a search for lower electronic states (127 atoms): 208 s on 16 vCPUs (Intel Xeon).", "optB88-vdW single point, with a search for lower electronic states (127 atoms): 124 s on 16 vCPUs (Intel Xeon).", "HSE06-D3(BJ) single point, with a search for lower electronic states (127 atoms): 589 s on 16 vCPUs (AMD EPYC).", "ωB97M-V single point, with a search for lower electronic states (127 atoms): 6,079 s on 16 vCPUs (Intel Xeon).", "rev-vdW-DF2 single points on 4 structures in the DFT code, with a search for lower electronic states (129 atoms): 225 s on 16 vCPUs (AMD EPYC).", "optB88-vdW single points on 4 structures in the DFT code, with a search for lower electronic states (129 atoms): 380 s on 16 vCPUs (Intel Xeon).", "HSE06-D3(BJ) single points on 4 structures in the DFT code, with a search for lower electronic states (129 atoms): 4,386 s on 16 vCPUs (Intel Xeon).", "ωB97M-V single points on 4 structures in the DFT code, with a search for lower electronic states (129 atoms): 9,685 s on 16 vCPUs (Intel Xeon).", "r²SCAN+rVV10 force constants by finite differences in the DFT code, 6 runs (121 to 129 atoms): 169 to 1,864 s each on 16 vCPUs (AMD EPYC, Intel Xeon).", "r²SCAN+rVV10 force constants by finite differences in the DFT code, 2 runs (2 to 8 atoms): 25 to 308 s each on 8 vCPUs (AMD EPYC)."]}